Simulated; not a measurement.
{"formula": "ThV4O12", "space_group": "I4_1/acd", "property": "electric field gradients and quadrupole couplings", "method": {"name": "r²SCAN", "program": "dft", "known_error": "In our tests on 74 crystals, 83 quadrupole couplings of various elements lay typically 10% from the measured ones, and within 25% four times in five, though small ones can be far off."}, "notes": ["The gradients are for atoms at rest. Vzz is the tensor's principal value of largest size. A coupling is the size of eQVzz/h, for the isotope's tabulated quadrupole moment Q (Stone, IAEA, INDC(NDS)-0833, 2021). A site's number counts its element's sites in the structure's order.", "Spin–orbit coupling is left out, which can move the gradients at and beside Th. In our tests it moved some heavy elements' by next to nothing, and Bi's in Bi₂Se₃ by over half.", "We haven't compared a gradient at Th with measurement, so the known error doesn't cover it.", "The remaining notes are on the crystal's structure and ground state.", "In our tests on thirteen oxides of pentavalent V, the gap in r²SCAN was from 13% narrower than the measured one to 30% wider, and more often wider."], "caution": "Some of these results are doubtful; see the notes after them.", "structure": {"origin_choice": 2, "cell": {"a": 8.612, "c": 29.056}, "sites": [["Th", "8b", 0, 0.25, 0.125], ["V", "32g", 0.1413, 0.108, 0.45], ["O", "16d", 0, 0.25, 0.2865], ["O", "16e", 0.3153, 0, 0.25], ["O", "32g", 0.0596, 0.0543, 0.0692], ["O", "32g", 0.0708, 0.0062, 0.6601]], "relaxed_in": "r²SCAN", "starting_structure": "a calculated one from the Materials Project"}, "values": {"sites": {"Th": {"Vzz_1e21_V_per_m2": -19.0, "asymmetry": 0.23, "isotope": "229Th", "quadrupole_coupling_size_MHz": 1426, "highest_NQR_line_MHz": 423}, "V": {"Vzz_1e21_V_per_m2": -2.83, "asymmetry": 0.61, "Vzz_axis": "at 44° to its shortest bond (to O)", "isotope": "51V", "quadrupole_coupling_size_MHz": 3.56, "highest_NQR_line_MHz": 0.733}, "O1": {"Vzz_1e21_V_per_m2": 4.23, "asymmetry": 0.87, "isotope": "17O", "quadrupole_coupling_size_MHz": 2.62, "highest_NQR_line_MHz": 0.707}, "O2": {"Vzz_1e21_V_per_m2": 4.54, "asymmetry": 0.0, "isotope": "17O", "quadrupole_coupling_size_MHz": 2.81, "highest_NQR_line_MHz": 0.844}, "O3": {"Vzz_1e21_V_per_m2": -2.31, "asymmetry": 0.82, "isotope": "17O", "quadrupole_coupling_size_MHz": 1.43, "highest_NQR_line_MHz": 0.389}, "O4": {"Vzz_1e21_V_per_m2": -2.65, "asymmetry": 0.48, "isotope": "17O", "quadrupole_coupling_size_MHz": 1.64, "highest_NQR_line_MHz": 0.473}}}, "ground_state": {"method": "r²SCAN", "program": "dft", "energy_above_hull_meV_per_atom": 0, "magnetic_order": "none"}, "notes_on_the_results": {"notes": ["By Löwdin's projections, V's d orbitals hold 3.24 electrons, and dxy + dx²−y² − (dxz + dyz)/2 − dz² is −0.15, with z along the axis of Vzz. These counts move charge from anions to cations, so they compare only between sites with like neighbours, and to about 0.03 electron. A positive imbalance makes Vzz more positive, but uneven p orbitals, which aren't counted, often outweigh it.", "Where the asymmetry is near 1, Vzz's sign and axis say little.", "The remaining notes are on the crystal's structure and ground state.", "The crystal's relaxation began in space group I4_1/a with 68 atoms in the primitive cell, and ended within 0.03 Å of the higher symmetry of space group I4_1/acd."]}, "run_times": {"this_property": ["r²SCAN single point with electric field gradients (68 atoms, 36 k-points): 18 s on 16 vCPUs (AMD EPYC).", "r²SCAN single point (68 atoms, 36 k-points): 40 s on 16 vCPUs (AMD EPYC).", "Together these used 15 vCPU-minutes."]}}